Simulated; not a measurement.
{"title": "A matched pair for the selective deposition of Mo: MoO₂Cl₂, with AcOH as the inhibitor, on TaN(100) and on HfO₂", "precursor": "MoO₂Cl₂ [dichlorodioxomolybdenum]", "inhibitor": "AcOH [acetic acid]", "co-reactant": "H₂ [hydrogen]", "series": ["Selective deposition: MoO₂Cl₂ [dichlorodioxomolybdenum], after AcOH [acetic acid], on two surfaces. The first is each member in turn, and the second is amorphous HfO₂ with 6.7 OH per nm²", "Selective deposition: MoO₂Cl₂ [dichlorodioxomolybdenum], after each inhibitor, on two surfaces. The first is bare cubic TaN(100), distorted, and the second is amorphous HfO₂ with 6.7 OH per nm²"], "method": "Plane-wave PAW DFT, on periodic slabs. Learned potentials quenched any glass and proposed the poses and paths, and r²SCAN+rVV10 refined the lowest, so it gives the structures, bond lengths and charges. The other functionals' energies are single points on those structures, with hybrids only where the slab has a gap. A lower pose or path may exist, and only a few sorts of first reaction were searched. On a layer those were up to three sorts at what is left of the surface, and one attack on the inhibitor.", "known_errors": "Such calculations failed our test of whether they predict a measured selectivity. A kinetic rule, which we fixed beforehand, turned their energies into a call of growth on one surface, on the other, or with no selectivity. It was right for 22 of 50 published cases (44%), where always saying “no selectivity” is right for 25. Of the 25 selective cases it got 6 and had 3 backwards, and it called 9 of the other 25 selective. Where all the functionals agreed it was right for 19 of 38. On 24 further cases it got 11, as does that same guess. This tests the slabs, the energies and that rule together, and says nothing of any one energy's accuracy. The simpler comparisons of rates that are given here weren't tested themselves, and neither they nor the methods' agreement should be read as a forecast of whether or where a film grows. Each surface is one small, ideal patch, which is taken to stay as it is. A rate is that of the most reactive site that was found, however scarce, so a face with few such sites can seem as reactive as one with many. Steps, grain boundaries, dirt, later reactions, the precursor's decomposition in the gas and the growth of nuclei are left out, so a ratio of first steps' rates isn't a film's selectivity. This method's transition states missed our check against measurements: r²SCAN+rVV10 put 18 of 19, mostly of small molecules on silicon and metals, lower against the gas than experiments do, and was off by 0.38 eV on average (76% of their mean size, or 3.7 decades in a rate at 250 °C), and rev-vdW-DF2 by 0.30 eV (59%). A second check judged r²SCAN+rVV10's mean errors by pass marks that we fixed beforehand. Its measurements are mostly of small molecules, and its desorptions mostly of weakly bound ones, near 200 K. The 55 free-energy barriers to desorption from metals were 22% off, mostly too high, which passes, but is no better than guessing one value for all (rev-vdW-DF2 was 30% off, mostly too low, and misses). Without Au and Ag r²SCAN+rVV10's error is 32%, which would miss. The 31 on bare oxides and graphite were 18% off, which passes (rev-vdW-DF2 was 29% off, and misses). The 20 prefactors of desorption were 1.5 decades off, mostly too high, which only just passes, but is no better than guessing one value for all. The 16 free-energy barriers to a first reaction on metals were 26% off, mostly too low, which misses (rev-vdW-DF2 was 26% off, mostly too low, and misses). The 14 free-energy barriers to a layer's decomposition on metals were 51% off, mostly too high, which misses, and is no better than guessing one value for all (rev-vdW-DF2 was 50% off, and misses). The worst was four times too high, in a perfect layer that left its fragments no free site, and 3 more layers gave no value. The 10 chances that a precursor reacts at a collision were 4.2 decades off, too high in 8, which misses, and is no better than guessing one value for all (rev-vdW-DF2 was 4.0 decades off, too high in 8, and misses). About half of those references are our estimates from the dose that saturates a face, whereas the calculation is for its best site. The 12 chances that H₂ or CH₄ reacts at a collision with a metal were 1.6 decades off, too high in 12, which passes (rev-vdW-DF2 was 1.0 decades off, too high in 10, and passes). The 43 full layers' densities were 27% off, which misses. On metals the outcome was right for 42 of 43 molecules that react on heating, and 18 of 27 that leave whole, which misses. Another 5 of its slowest cases hadn't ended. No rate was checked for a precursor of Mo, Ru or Hf, on a native oxide, or for any precursor on a layer. The TaN(100) slab isn't in its lowest form. The values here count from the slab as it was prepared, unless they say otherwise. We didn't test whether a state has taken a lower form. Our TaN(100) has only three planes, which may be too few. ", "definitions": "Energies are electronic ones, in eV, with no zero-point term. A binding energy, a top and a reaction energy count from the surface and the molecule apart, and are negative where they lie lower. A reaction's top is its highest saddle, or what stands in for one, and its products may lie higher still. Its barrier is that top above the whole molecule's bound state, as it's given. No barrier was searched between that state and the gas or a path's start, so the desorption barrier is taken as the binding's size. A reaction's values are those of the site where its path was followed, and its product may lie lower at another. A table of the fastest reaction's rates takes each method's own fastest at each temperature. But on a layer each reaction's way in from the gas was followed too, and gives the top where it's the harder step. A layer's loss counts from the intact layer, with any co-reactant apart. It's that of one of the better-held molecules, so a weaker one may go sooner, and the last ones later. A method that has no value for it is given r²SCAN+rVV10's in the fates. Those and the uptakes are a freshly dosed layer's, before any co-reactant. A star marks what is bound to the surface, and ·H a molecule or ligand that has taken up a hydrogen.", "rates": {"about": "Rates are by transition-state theory, from each named method's energies on r²SCAN+rVV10's structures, with a value for each temperature. The spread is the range of the methods' logarithms. rev-vdW-DF2 and optB88-vdW are close kin, so their agreement shows little. Gases are ideal, with their translation, rigid rotation, symmetry number and spin. Calculated vibrations are r²SCAN+rVV10's harmonic ones, of the whole molecule and of the surface's light atoms that it engages. A small imaginary one counts as real, and any under 50 cm⁻¹ is raised to that. Vibrations from the clean face are r²SCAN+rVV10's harmonic ones for the same sort of state without the inhibitor, so they leave out any entropy that crowding takes. Estimated vibrations come from a rule of ours, which turns a gas's rigid motions into soft vibrations and is fitted to calculated ones, so their prefactors are only typical ones. On 919 calculated states, most of them outside that fit, it misses the free energy's thermal part by 12% on average (about 13-fold in a rate at 280 °C), and by far more with bulky ligands, so it's shifted to match a like calculated state where there is one. Every site is taken to cover 0.2 nm², to match the calculated one, to ignore its neighbours and to trap each molecule that strikes it while it's empty. Desorption follows from that by detailed balance. “At once” marks a constant over kT/h, about 10¹³ s⁻¹, where this theory fails and no spread is given. A reaction's rate is how fast an unreacted site is converted for good, if that were its only reaction. A product can fall back until its by-product leaves, or until a further step uses it up, which is assumed to take a second. Only the time that a site spends unreacted is counted, so a rate can exceed that step's. A reaction with no barrier, whose product lies below the bound molecule, is taken straight from the gas, with no wait as that molecule, so its rate is an upper limit. A layer's group that leaves as a molecule counts as lost only once it's in the gas. An H atom that splits off an arriving molecule on a metal is assumed not to return. The rate includes the wait for a molecule, so it can't exceed the collisions, and methods that all reach that limit may still differ on the barrier. Tunnelling, other conformers and a weakly bound molecule's free gliding are left out, so the spread isn't the whole error. These are single steps on an ideal face, and not rates of growth.", "celsius": [250, 400, 550], "pressures_Pa": {"precursor": 10, "inhibitor": 100, "co-reactant": 100}}, "surfaces": {"TaN(100)": {"is": "bare cubic TaN(100), distorted", "note": "Real cubic TaN has vacancies. This perfect, thin slab distorts, which lifts one top N in four and lowers the energy by about 0.17 eV for each top Ta. That pattern is this cell's, not a measured one, and an adsorbate can change it.", "work_function_eV": {"r²SCAN+rVV10": 3.34}}, "HfO₂": {"is": "amorphous HfO₂ with 6.7 OH per nm²", "note": "This is one patch of 1.2 nm² of one glass, whose sites differ from each other and from other patches'.", "slab's_band_edges_from_the_vacuum_eV": {"r²SCAN+rVV10": {"highest_filled": -5.69, "lowest_empty": -1.4}, "HSE06-D3(BJ)": {"highest_filled": -6.39, "lowest_empty": -1.07}}}}, "precursor_on_the_clean_surfaces": {"HfO₂": {"cell": "1.19 nm², 105 atoms before the gas, 1×1 k-points and 540 eV", "doubts": ["Some of these results are doubtful; see the notes after them."], "whole_molecule": {"held_by": "2 bonds between its Mo and the face's O, 1 bond between its O and the face's Hf, 1 hydrogen bond between its Cl and the face's H and 1 hydrogen bond between its O and the face's H", "shortest_distances_Å": {"its Mo to the face's O": 2.07, "its O to the face's Hf": 2.21, "its Cl to the face's H": 2.14}, "its_most_stretched_bond": "Mo–Cl, by 9%", "bader_charge_of_the_bound_molecule_e": -0.22, "binding_energy_eV": {"r²SCAN+rVV10": -1.92, "rev-vdW-DF2": -1.5, "optB88-vdW": -1.7, "HSE06-D3(BJ)": -1.88, "ωB97M-V": -1.86, "spread": "0.42 eV (22%)"}, "vibrations": "calculated", "desorption": {"log10_prefactor_per_second_at_400_C": 18.1, "log10_rate_constant_per_second": {"r²SCAN+rVV10": [0.8, 4.7, 7.1], "rev-vdW-DF2": [4.8, 7.8, 9.7], "optB88-vdW": [3.0, 6.4, 8.5], "HSE06-D3(BJ)": [1.3, 5.0, 7.4], "ωB97M-V": [1.4, 5.1, 7.5], "spread": [4.0, 3.1, 2.6]}}}, "fastest_reaction_by_r²SCAN+rVV10_at_400_C": {"equation": "O–H* + MoO₂Cl₂ → O–MoO₂Cl* + HCl", "doubts": ["Some of these results are doubtful; see the notes after them."], "sort": "exchange of its Cl with the face's O–H", "lengths_at_its_top_Å": {"O–H, parting": 1.37, "H–Cl, forming": 1.44, "Mo–O, forming": 1.89}, "barrier_eV": {"r²SCAN+rVV10": 0.59, "rev-vdW-DF2": 0.48, "optB88-vdW": 0.54, "HSE06-D3(BJ)": 0.46, "ωB97M-V": 0.71, "spread": "0.25 eV (42%)"}, "reaction_energy_with_the_by_product_in_the_gas_eV": {"r²SCAN+rVV10": -1.02, "rev-vdW-DF2": -0.77, "optB88-vdW": -0.89, "HSE06-D3(BJ)": -1.1, "ωB97M-V": -1.01, "spread": "0.33 eV (32%)"}, "the_same_with_the_product_settled_to_a_lower_form_which_the_rates_do_not_use_eV": {"r²SCAN+rVV10": -1.22, "rev-vdW-DF2": -0.93, "optB88-vdW": -1.05, "HSE06-D3(BJ)": -1.31, "ωB97M-V": -1.21, "spread": "0.38 eV (31%)"}, "desorption_barrier_of_the_by_product_eV": {"r²SCAN+rVV10": 0.36, "rev-vdW-DF2": 0.33, "optB88-vdW": 0.36, "HSE06-D3(BJ)": 0.38, "ωB97M-V": 0.28, "spread": "0.10 eV (28%)"}, "vibrations": "calculated", "log10_prefactor_per_second_at_400_C": 12.4, "notes_on_the_results": {"doubts": ["An approximate top stands in for its transition state, so its rate is rough.", "Its top is a saddle that a separate search of ours found, and wasn't converged again here."]}}, "other_reactions": [{"equation": "MoO₂Cl₂ → MoO₂Cl* + Cl*", "doubts": ["Some of these results are doubtful; see the notes after them."], "notes_on_the_results": {"doubts": ["At 400 °C its product mostly falls back.", "One of its bonds parts where no saddle was located, so its saddle is that of another stage.", "Its saddle is very loose, or another motion's."]}}, {"equation": "O–H* + MoO₂Cl₂ → O–MoOCl₂(OH)*", "doubts": ["Some of these results are doubtful; see the notes after them."], "notes_on_the_results": {"doubts": ["At 400 °C its product mostly falls back.", "Its reaction energy is that of a lower form of the product, to which no way was calculated."]}}], "notes_on_the_results": {"doubts": ["D3's coefficients for Mo switch near these structures, by a step of about 0.09 eV for each such atom, so HSE06-D3(BJ)'s values are less sure."]}}}, "inhibitor_on_the_clean_surfaces": {"HfO₂": {"cell": "1.19 nm², 105 atoms before the gas, 1×1 k-points and 540 eV", "whole_molecule": {"held_by": "1 bond between its O and the face's Hf and 1 hydrogen bond between its H and the face's O", "shortest_distances_Å": {"its O to the face's Hf": 2.34, "its H to the face's O": 1.51}, "its_most_stretched_bond": "O–H, by 7%", "bader_charge_of_the_bound_molecule_e": -0.03, "binding_energy_eV": {"r²SCAN+rVV10": -1.33, "rev-vdW-DF2": -1.14, "optB88-vdW": -1.29, "HSE06-D3(BJ)": -1.31, "ωB97M-V": -1.31, "spread": "0.19 eV (14%)"}, "vibrations": "calculated", "desorption": {"log10_prefactor_per_second_at_400_C": 17.3, "log10_rate_constant_per_second": {"r²SCAN+rVV10": [8.1, 9.7], "rev-vdW-DF2": [7.2, 9.5, 10.9], "optB88-vdW": [5.8, 8.4, 10.0], "HSE06-D3(BJ)": [5.6, 8.3, 9.9], "ωB97M-V": [5.6, 8.2, 9.8]}}}, "fastest_reaction_by_r²SCAN+rVV10_at_400_C": {"equation": "OH* + AcOH → OAc* + H₂O", "sort": "condensation of its O–H with the face's O–H group", "lengths_at_its_top_Å": {"O–H, parting": 1.2, "H–O, forming": 1.23, "Hf–O, forming": 2.49}, "barrier_eV": {"r²SCAN+rVV10": 0.17, "rev-vdW-DF2": 0.2, "optB88-vdW": 0.23, "HSE06-D3(BJ)": 0.21, "ωB97M-V": 0.27, "spread": "0.10 eV (59%)"}, "reaction_energy_with_the_by_product_in_the_gas_eV": {"r²SCAN+rVV10": -0.66, "rev-vdW-DF2": -0.55, "optB88-vdW": -0.63, "HSE06-D3(BJ)": -0.63, "ωB97M-V": -0.67, "spread": "0.12 eV (18%)"}, "desorption_barrier_of_the_by_product_eV": {"r²SCAN+rVV10": 0.53, "rev-vdW-DF2": 0.41, "optB88-vdW": 0.46, "HSE06-D3(BJ)": 0.51, "ωB97M-V": 0.46, "spread": "0.12 eV (23%)"}, "vibrations": "calculated and estimated", "log10_prefactor_per_second_at_400_C": 13.2}, "log10_rate_of_the_fastest_reaction_per_site_per_second": {"rev-vdW-DF2": [5.3]}, "other_reactions": [{"equation": "AcOH → OAc* + H*, by O–H scission", "notes_on_the_results": {"doubts": ["No barrier was found.", "At 400 °C its product mostly falls back."]}}]}}, "inhibitor_layers": {"TaN(100)": {"form": "a layer of C₂H₃O₂ from AcOH, held by O–Ta bonds (AcOH → C₂H₃O₂* + ½ H₂)", "doubts": ["Some of these results are doubtful; see the notes after them."], "molecules_in_the_cell": 8, "molecules_per_nm2": 5.2, "height_Å": 4.0, "bonds_to_the_face": {"O–Ta": {"for_each_molecule": 2.0, "mean_Å": 2.13}}, "share_of_the_face_hidden_from_above": 0.83, "widest_opening_from_above_Å": 1.3, "widest_opening_with_one_missing_Å": 4.2, "energy_of_adding_the_first_eV": {"r²SCAN+rVV10": -3.33, "rev-vdW-DF2": -3.0, "optB88-vdW": -3.13, "spread": "0.33 eV (10%)"}, "loss_by_heat": {"equation": "C₂H₃O₂* → C₂H₃O* + O*", "doubts": ["An acid's layer on a metal may also decompose by C–H scission, which wasn't searched, and so may go far sooner than this.", "Some of these results are doubtful; see the notes after them."], "top_eV": {"r²SCAN+rVV10": 2.24, "rev-vdW-DF2": 2.14, "optB88-vdW": 2.02, "spread": "0.22 eV (10%)"}, "reaction_energy_eV": {"r²SCAN+rVV10": 1.81, "rev-vdW-DF2": 1.76, "optB88-vdW": 1.58, "spread": "0.23 eV (13%)"}, "vibrations": "calculated and estimated", "log10_rate_of_crossing_its_top_per_molecule_per_second": {"r²SCAN+rVV10": [-7.4, -2.7, 0.2], "rev-vdW-DF2": [-6.5, -2.1, 0.8], "optB88-vdW": [-5.3, -1.1, 1.6], "spread": [2.1, 1.6, 1.4]}, "notes_on_the_results": {"doubts": ["By r²SCAN+rVV10 at 400 °C its product mostly falls back, so its rate of crossing is an upper limit on its decomposing by this path.", "In C₂H₃O₂* → C₂H₃O* + O* nothing was followed to the gas. Its products lie where the path ended, which may be far above their lowest places. So the molecule may decompose nearly as fast as it crosses that top."]}}, "loss_by_H₂": {"equation": "C₂H₃O₂* + H₂ → AcOH + H*", "top_eV": {"r²SCAN+rVV10": 1.16, "rev-vdW-DF2": 1.15, "optB88-vdW": 1.13, "spread": "0.03 eV (3%)"}, "note": "In r²SCAN+rVV10 its top is crossed far faster than this, and the rate is set by the escape of what leaves.", "reaction_energy_with_the_by_product_adsorbed_eV": {"r²SCAN+rVV10": 0.94, "rev-vdW-DF2": 0.93, "optB88-vdW": 0.96, "spread": "0.03 eV (3%)"}, "reaction_energy_with_the_by_product_in_the_gas_eV": {"r²SCAN+rVV10": 2.8, "rev-vdW-DF2": 2.64, "optB88-vdW": 2.81, "spread": "0.17 eV (6%)"}, "vibrations": "calculated", "log10_rate_per_molecule_per_second": {"r²SCAN+rVV10": [-18.5, -12.4, -8.6], "rev-vdW-DF2": [-16.9, -11.2, -7.6], "optB88-vdW": [-18.6, -12.5, -8.7], "spread": [1.7, 1.3, 1.1]}}, "notes_on_the_results": {"doubts": ["The program warned of the clean slab (uncompensated moments).", "The program warned of the cell with 2 molecules (changed order).", "The program warned of the cell with 8 molecules (density in vacuum).", "The program warned of the cell with 9 molecules (density in vacuum).", "The metal is weakly magnetic at some coverages and not at others, which may be the functional's or the k-mesh's doing."]}}, "HfO₂": {"height_Å": 2.2, "bonds_to_the_face": {"C–Hf": {"for_each_molecule": 0.2, "mean_Å": 2.74}, "O–Hf": {"for_each_molecule": 2.4, "mean_Å": 2.26}}, "share_of_the_face_hidden_from_above": 0.95, "widest_opening_with_one_missing_Å": 1.4, "energy_of_adding_the_first_eV": {"r²SCAN+rVV10": -0.66, "rev-vdW-DF2": -0.55, "optB88-vdW": -0.63, "HSE06-D3(BJ)": -0.63, "ωB97M-V": -0.67, "spread": "0.12 eV (18%)"}, "loss_by_H₂": {"equation": "C₂H₃O₂* + H₂ → AcOH + H*", "doubts": ["Its top is the highest structure on the lowest way through all that DFT's search calculated, and may be no true saddle.", "Where a top has no imaginary vibration, its softest one is taken as the reaction's.", "Some of these results are doubtful; see the notes after them."], "reaction_energy_with_the_by_product_in_the_gas_eV": {"r²SCAN+rVV10": 2.56, "rev-vdW-DF2": 2.29, "optB88-vdW": 2.53, "HSE06-D3(BJ)": 2.25, "ωB97M-V": 2.61, "spread": "0.36 eV (14%)"}, "vibrations": "calculated", "log10_rate_per_molecule_per_second": {"r²SCAN+rVV10": [-16.4, -11.7, -8.8], "rev-vdW-DF2": [-15.3, -11.0, -8.2], "optB88-vdW": [-16.0, -11.3, -8.5], "HSE06-D3(BJ)": [-14.5, -10.4, -7.7], "ωB97M-V": [-17.2, -12.4, -9.4], "spread": [2.7, 2.0, 1.7]}, "notes_on_the_results": {"doubts": ["An approximate top stands in for its transition state, so its rate is rough.", "Its top has no imaginary vibration among the atoms that were moved, so it's very flat, or needs more of the face to move.", "The layer is crowded, in that its weakest molecule gains 0.8 eV less than a lone one in r²SCAN+rVV10. Any one molecule's loss can relieve that, so a fast loss may only thin the layer.", "Some states of C₂H₃O₂* + H₂ → AcOH + H* were found at another of the layer's molecules than its first path, so the atoms that are listed for those may be a bystander's."]}}, "notes_on_the_results": {"doubts": ["At 200 °C, with the inhibitor at 100 Pa and what it gives off at 0.1 Pa, this layer's free energy is about 0.3 eV a cell above that of a layer of 7 molecules, by r²SCAN+rVV10 and a lone molecule's thermal terms. So it would fill only with more of the inhibitor, or less of that gas."]}}}, "precursor_on_a_full_layer": {"TaN(100)": {"note": "These take the layer as given, though r²SCAN+rVV10 doesn't show it to stay at 550 °C.", "cell": "1.54 nm², with 152 atoms in the slab and its layer, 3×3 k-points and a cutoff of 540 eV", "doubts": ["Some of these results are doubtful; see the notes after them."], "not_searched": ["The products of scission of its Mo–O bond didn't keep their bonds as DFT relaxed them."], "whole_molecule": {"held_by": "the charge that it has traded with the surface, with no bond or hydrogen bond, going by distances", "shortest_distances_Å": {"its Mo to an inhibitor's H": 2.83}, "height_of_its_Mo_above_the_undisturbed_layer's_highest_heavy_atom_Å": 2.0, "bader_charge_of_the_bound_molecule_e": -0.66, "binding_energy_eV": {"r²SCAN+rVV10": -1.09, "rev-vdW-DF2": -0.84, "optB88-vdW": -1.03, "spread": "0.25 eV (23%)"}, "vibrations": "estimated", "desorption": {"log10_prefactor_per_second_at_400_C": 16.4, "log10_rate_constant_per_second": {"r²SCAN+rVV10": [7.3, 9.3, 10.6], "rev-vdW-DF2": [9.7, 11.2, 12.1], "optB88-vdW": [7.8, 9.8, 11.0], "spread": [2.4, 1.9, 1.5]}}}, "fastest_reaction_by_r²SCAN+rVV10_at_400_C": {"equation": "[C₂H₃O₂]* + MoO₂Cl₂ → Cl* + [C₂H₃O₂]MoO₂Cl*, where the inhibitor's group is in square brackets", "doubts": ["Some of these results are doubtful; see the notes after them."], "sort": "an attack at the O that anchors the inhibitor, with a ligand going to the face's Ta", "lengths_at_its_top_Å": {"Mo–Cl, parting": 2.36, "Mo–O, forming": 2.62, "Cl–Ta, forming": 2.66}, "barrier_eV": {"r²SCAN+rVV10": 0.99, "rev-vdW-DF2": 1.3, "optB88-vdW": 1.06, "spread": "0.31 eV (31%)"}, "top_eV": {"r²SCAN+rVV10": -0.1, "rev-vdW-DF2": 0.46, "optB88-vdW": 0.03, "spread": "0.56 eV (560%)"}, "vibrations": "estimated", "log10_prefactor_per_second_at_400_C": 10.7, "notes_on_the_results": {"doubts": ["By r²SCAN+rVV10 at 400 °C its product mostly falls back, so its rate rests on the assumed further step, and would be higher if that is quicker.", "Its saddle wasn't followed down to the reactants and the products.", "Other bonds changed too, or an inhibitor was pushed up, and the energies include that."]}}, "log10_rate_of_the_fastest_reaction_per_site_per_second": {"r²SCAN+rVV10": [-9.0, -10.3, -11.2], "rev-vdW-DF2": [-12.1, -12.8, -13.1], "optB88-vdW": [-9.7, -10.9, -11.6], "spread": [3.1, 2.5, 1.9]}, "other_reactions": [{"equation": "MoO₂Cl₂ → MoO₂Cl* + Cl*", "doubts": ["Some of these results are doubtful; see the notes after them."], "notes_on_the_results": {"doubts": ["It rises to its products, with no saddle.", "At 400 °C its product mostly falls back.", "Other bonds changed too, or an inhibitor was pushed up, and the energies include that."]}}], "notes_on_the_results": {"doubts": ["The bound precursor is partly or wholly an ion, with no bond to the face or the layer. Such ions repel, so this binding holds only for about one to a cell, and doesn't show that they would fill the sites. No hybrid checked that transfer of charge, which semilocal functionals tend to overstate."]}}, "HfO₂": {"cell": "1.19 nm², with 145 atoms in the slab and its layer, 1×1 k-points and a cutoff of 540 eV", "whole_molecule": {"held_by": "bonding of its Mo to an inhibitor's O", "shortest_distances_Å": {"its Mo to an inhibitor's O": 2.16}, "height_of_its_Mo_above_the_undisturbed_layer's_highest_heavy_atom_Å": 0.4, "bader_charge_of_the_bound_molecule_e": -0.16, "binding_energy_eV": {"r²SCAN+rVV10": -1.1, "rev-vdW-DF2": -0.92, "optB88-vdW": -1.08, "HSE06-D3(BJ)": -1.15, "ωB97M-V": -1.11, "spread": "0.23 eV (21%)"}, "vibrations": "estimated", "desorption": {"log10_prefactor_per_second_at_400_C": 17.9, "log10_rate_constant_per_second": {"r²SCAN+rVV10": [7.9, 10.2, 11.6], "rev-vdW-DF2": [9.6, 11.5, 12.6], "optB88-vdW": [8.0, 10.3, 11.6], "HSE06-D3(BJ)": [7.4, 9.8, 11.3], "ωB97M-V": [7.8, 10.1, 11.5], "spread": [2.2, 1.7, 1.3]}}}, "reactions": "The layer leaves no site for exchange of its Cl with the face's O–H. The clean face's reaction O–H* + MoO₂Cl₂ → O–MoOCl₂(OH)* wasn't searched here. The products of scission of its Mo–Cl bond didn't keep their bonds as DFT relaxed them. The products of an attack at the O that anchors the inhibitor, with a ligand going to the face's Hf didn't keep their bonds as DFT relaxed them."}}, "precursor_on_a_layer_with_one_molecule_missing": {"TaN(100)": {"note": "These take the layer as given, though r²SCAN+rVV10 doesn't show it to stay at 550 °C.", "cell": "1.54 nm², with 145 atoms in the slab and its layer, 3×3 k-points and a cutoff of 540 eV", "whole_molecule": {"held_by": "bonding of its O to the face's Ta, bonding of its Cl to the face's Ta, bonding of its Mo to the face's N and bonding of its Mo to an inhibitor's O", "shortest_distances_Å": {"its O to the face's Ta": 1.83}, "height_of_its_Mo_above_the_undisturbed_layer's_highest_heavy_atom_Å": -2.0, "bader_charge_of_the_bound_molecule_e": -1.96, "binding_energy_eV": {"r²SCAN+rVV10": -4.27, "rev-vdW-DF2": -3.59, "optB88-vdW": -3.92, "spread": "0.68 eV (16%)"}, "vibrations": "estimated", "desorption": {"log10_prefactor_per_second_at_400_C": 19.8, "log10_rate_constant_per_second": {"r²SCAN+rVV10": [-20.7, -11.6, -5.9], "rev-vdW-DF2": [-14.1, -6.5, -1.7], "optB88-vdW": [-17.2, -9.0, -3.7], "spread": [6.6, 5.1, 4.2]}}}, "reactions": "The products of scission of its Mo–Cl bond didn't keep their bonds as DFT relaxed them. The products of scission of its Mo–O bond didn't keep their bonds as DFT relaxed them. The products of an attack at the O that anchors the inhibitor, with a ligand going to the face's Ta were only the bound precursor, with a bridging ligand."}}, "comparison": {"about": "These are calculated steps on ideal slabs, and no forecast of whether or where a film grows, even where the methods agree. A rule that we built on such steps called 22 of 50 published cases of selective deposition rightly (44%), where always saying “no selectivity” gets 25. What follows comes from the same states as the rates above. The precursor's uptake is how often an empty site gains it for at least a second. Where the bound molecule stays that long, every collision is assumed to count, less any that a calculated saddle before that state turns back. Otherwise it's the collisions times the chance of its likeliest reaction that leaves its central atom there. It has a range where a product can fall back or carry that atom off, or where the whole molecule, if it ignored its neighbours, would fill most sites but leaves within a second, as the further step that uses that state up takes a second or no time. Where r²SCAN+rVV10 has a by-product leave within that second, its calculated exit is the further step, and gives no range. By our own criterion the inhibitor stays where a lone molecule takes the layer's form within 100 s at 100 Pa, and then can't return to the gas within a second. A form that loses an H to a metal, or an acidic one to a bare metallic nitride's N or a metal's adsorbed O (whose hop to the metal is assumed), stays instead unless it's over 0.2 eV uphill in free energy, with that H adsorbed or gone as H₂ at 0.1 Pa, and always where we lack the H's energy. The layer is then taken to be complete, unless heat removes one of its molecules, or takes one over the top of a scission on a metal (other than a β hydrogen's), within a second, which may only thin it, and the precursor then has no rate. Nor has it where a form that wouldn't last crosses such a top, or loses one of two fragments other than H, sooner than it returns to the gas. Otherwise, where no form stays the surface is taken to be clean, though a few molecules may still break there, and where only another form does, whose layer wasn't calculated, the precursor has no rate. A layer is full by our own cut-off on what a further molecule gains, and a missing molecule's site is as it was before the inhibitor came. Further bonds, cross-links and reactions of a molecule's leftover ligands are left out, and only a few sorts of loss were searched. A form that has given off a by-product is assumed not to return, though on a hydroxylated oxide it might, by taking a neighbouring OH's proton.", "the_inhibitor's_fate": {"TaN(100)": {"note": "These leave out a possible way of decomposing, which wasn't searched.", "r²SCAN+rVV10": ["stays", "stays", "may decompose"], "rev-vdW-DF2": ["stays", "stays", "may decompose"], "optB88-vdW": ["stays", "stays", "thins or decomposes"]}, "HfO₂": {"note": "These leave out its decomposition, which has no calculated rate.", "r²SCAN+rVV10": ["stays but may not fill its layer", "stays but may not fill its layer", "stays but may not fill its layer"], "rev-vdW-DF2": ["stays but may not fill its layer", "stays but may not fill its layer", "stays but may not fill its layer"], "optB88-vdW": ["stays", "stays", "stays"], "HSE06-D3(BJ)": ["stays but may not fill its layer", "stays but may not fill its layer", "stays"], "ωB97M-V": ["stays but may not fill its layer", "stays", "stays"]}}, "log10_of_the_precursor's_uptake_on_TaN(100)_over_that_on_HfO₂": {"without the inhibitor": {"r²SCAN+rVV10": [0.0, 0.0, 0.0], "rev-vdW-DF2": [0.0, 0.0, 0.1], "optB88-vdW": [0.0, 0.0, 0.0], "spread": [0.0, 0.0, 0.1]}}, "at_400_C": {"the inhibitor": "By r²SCAN+rVV10, on TaN(100) the inhibitor stays, and on HfO₂ it stays but may not fill its layer. On TaN(100) heat breaks up a better-held molecule of the layer in very roughly 10^3 s (C₂H₃O₂* → C₂H₃O* + O*, +1.8 eV), though its fragments lie so high, where its path ended, that they would nearly always rejoin. What that leaves can differ from the calculated gap. On TaN(100) the layer may decompose far sooner than calculated, by a scission that wasn't searched. On HfO₂ the full layer's free energy is about 0.3 eV a cell above that of 7 of its 8 molecules, with its by-product at 0.1 Pa, so it may not fill. On HfO₂ no rate is given for the layer's loss by heat.", "without the inhibitor": "By r²SCAN+rVV10, on TaN(100) the precursor binds by 6.8 eV and stays, and is assumed to be taken up at every collision, which is an upper limit, as any barrier on its way in is left out. On HfO₂ the precursor is taken up by reacting (O–H* + MoO₂Cl₂ → O–MoO₂Cl* + HCl), at very roughly 10^4 s⁻¹. On HfO₂ the top is approximate, so the rate is rough. Its calculated uptake is within tenfold on the two by all 3 methods. It's over 1 s⁻¹ on both by all 3 methods."}}}